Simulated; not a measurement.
{"film": "Rh", "face": "Rh(111)", "precursor": "RhF6", "co_reactants": ["CH3CH(CH3)OH"], "about": "A calculated cycle of thermal atomic layer deposition (ALD), in growth on one face of the film itself, so it says nothing of nucleation on another material. Its values are calculated, and use a measurement only where they say so. The precursor and the process may never have been tried, and volatility wasn't calculated. * marks an adsorbed species, (g) a gas and (s) a solid. Formulas show which atoms are joined, and no multiple bonds.", "caveat": "In rev-vdW-DF2's tests of this slab with Cl, CO and an adatom, a finer k-mesh than the energies' moved an energy of adsorption by up to 0.01 eV (0.6%), a wider cell (where the site was the same) by 0.04 eV (2.1%), and more held layers by 0.06 eV (3.0%), where the percentages are of those energies' mean size. The clean slab has no moment in rev-vdW-DF2, but r²SCAN+rVV10 has a magnetic state that is 3 meV an atom lower, which isn't used.", "series": ["Thermal ALD on Rh(111) with CH3CH(CH3)OH, in which the metal's precursor changes", "Thermal ALD on Rh(111) from RhF6, in which the co-reactant changes", "Thermal ALD from RhF6 and CH3CH(CH3)OH, in which the film or its face changes"], "conditions": "RhF6 at 10 Pa for 2 s, then CH3CH(CH3)OH at 100 Pa for 10 s, each followed by 5 s in vacuum.", "method": {"slab": "The slab was cut from the crystal at rev-vdW-DF2's lattice (a = 3.811 Å), and is 6.6 Å thick, with its lowest 50% of atoms held.", "dft": "Plane-wave PAW DFT in our DFT code. Each adsorbed fragment and each step was calculated alone on a slab about 11 to 14 Å wide. Learned potentials proposed poses and paths, and rev-vdW-DF2 gave the structures and the adsorbates' harmonic vibrations. r²SCAN+rVV10, optB88-vdW and RPBE are single points on those. optB88-vdW is close kin to rev-vdW-DF2, so their agreement shows little. RPBE has no dispersion, and can leave a molecule unbound on those structures, which acts as a false barrier to its landing, so its kinetics means little for bulky precursors. r²SCAN+rVV10 would make this slab a magnet, so for states with a moment it ran without spin, and rev-vdW-DF2's change with spin was added. ", "network": "The steps were listed by rule: the loss of each ligand, the scissions of small fragments, chosen transfers of H and of ligands, and the ways to volatile products. A step outside that list may be faster. A metal complex or silane that any of our cycles doses is taken only in the pose in which it lands, even where a step makes it on the face. Some have a form that is lower by 0.2 to about 2 eV, so such a step can be far too slow. A larger ligand breaks down only by the one or two routes that a rough search with the learned potential PET-MAD found easiest, and takes H in one order. That choice matters: for one Ru precursor, adding other cycles' carbon fragments cut the growth 7 to 600 times, and the precursor's own deposition thousands of times.", "rates": "Harmonic transition-state theory, on the adsorbates' own modes less a saddle's lowest, with those under 50 cm⁻¹ raised to that, and ideal gases with their full entropy. There's no tunnelling, and equivalent paths count once. Diffusion and a molecule's landing in its adsorbed state are assumed to have no barrier. An atom joins or leaves a solid, with no barrier, as a bare adatom. On a flat face a lone one usually lies well above the solid, so the last ligand may leave more easily at a real step or island. A metal atom can also do so with one of the face's O, as at a kink, and in a further run with one halogen. Either can give etching, which may or may not be real. Where DFT's layers of a compound film's own elements, or of Al or Zn, gather into islands, atoms also pass straight between those and the solids, which can speed etching as well as growth, though a step's values are a lone adatom's. Other atoms first have to leave theirs.", "simulation": "Our own mean-field rate equations, with 15 sites a nm² and nothing fitted to measurements, ran from the clean face for up to 100 cycles. Residues can go on building up for thousands, so even a growth that isn't marked as still changing may later fall, or stop. By-products never return, one with a metal, Si or B but no C or H leaves no faster than its vapour pressure in that functional allows (where it isn't also a reactant, and the calculated solids and 100 Pa of O2 can make it up; RPBE's is often many powers of ten above the others', and can give false etching), and the face keeps its structure. In a cycle, residues stay on top and block the face, and a solid that their chemical potentials favour is only noted. The precursor was also run by itself, on the steps that all its cycles on this face share, and once more with its metal's carbides, nitrides, oxides and phosphides free to grow and one atomic layer of the film within reach. Any carbon of its own can also become graphite, with no barrier, in a third such run, and in no other. In those three its own O, and its N except on a nitride, are crowded as its other fragments are. No other solid has a surface of its own, so the model can miss the growth of an oxide that ends a real window. The cycles ended sooner only where they repeated exactly, or were very slow to integrate. Any others are marked as still changing if their deposit varied by over 5% plus 0.005 atoms a nm² in the last 30, unless they swing. A swing's mean can depend on the time steps. Bare foreign adatoms that are under 1e-20 a site name no solid, unless the face also holds islands of them, or bare carbon chains.", "crowding": "A fragment's binding weakens as in DFT's layers of it, or of one with the same two or more atoms other than H, and steeply beyond the densest, which a small cell can make too sharp for a large ligand. Any other, and NH3, is raised by the layer's spreading pressure times its van der Waals footprint, and if it's volatile by at most its binding. Any attraction in DFT's layers is left out, unless single atoms gather into islands. A gas with a calculated vapour pressure counts as volatile above 1e-4 Pa, a sharp switch that can itself start or stop the growth. Only this cycle's own layers lend their curves, so another cycle on this face may crowd the same fragment differently. A molecule that may lie on top of the layer takes almost no room, so one that evaporates slowly can pile up past a layer. A metal complex's saddle is raised as its reactants are, and any other by the mean of its two sides. There are no hydrogen bonds between unlike species, so NH3 and H2O are hindered too much. In 5678 of our rev-vdW-DF2 calculations of a fragment or a saddle in a layer of another, made after this rule was chosen, the mean rise was 0.52 eV, and 0.80 eV by this rule, whose mean error was 0.50 eV (77% of the rises' mean size). 40% of those layers were of O, CO, Cl or F, and 75% on pure metals. A full layer can jam, since a step's products need their whole size in it, which can give a false lack of growth. Growth can be very sensitive to those sizes: making one residue 7% smaller cut one cycle's a hundredfold, and giving fragments that differ only in H their own sizes, in place of one, moved some onsets by over 200 K, in several functionals alike. The model also assumes that H crowds only H, that bare metal atoms crowd only each other, that a co-reactant's own O, N, halogen, Si, B, Al or Zn species crowd only each other (but for O beside a halide or oxide precursor), and that all the rest crowd each other. In DFT's layers those groups do crowd each other. The assumption stands in for a real layer's defects and for reactions on top of it, so the groups' amounts can add up to more than a real face holds. One further run has a single group. Where a layer was calculated in two cells, and its lone fragment binds more strongly in the wider one than in the narrower, that gain is left out, as is any smaller repulsion."}, "checks_against_measurements": ["This model missed our pass mark against published processes (70% of each outcome right, and temperatures within 50 K, better than guessing their median and 75% in order). So did an earlier version, whose cases guided its changes. It ran at its own doses, on flat faces, and is fitted to no case, but wasn't built blind to any. Growth counted, self-limited or not, at any temperature that the paper tried, unless one foreign solid stayed favoured. The figures are rev-vdW-DF2's. Its new cases are too few for a pass. Of 6 processes that grew the metal, it grew it in 3, but all of those are just old cases with one more dose. In 6 that grew an oxide or a nitride, it grew no metal, but nothing else either. For 7 precursors, its temperatures of decomposition were a mean 219 K from the published ones (42% of the absolute temperature; +162 K with its sign), or 120 K (23%; +40 K) if their carbon can become graphite, against 85 K for guessing their median. Many of the published ones are only upper bounds, and one is disputed. On the old cases, which are no test of the changes, it grew the metal in 19 of the 24 that did (RPBE in 4, and rev-vdW-DF2 in 2 if every adsorbate crowds every other), and wrongly in 3 of the 11 that didn't. It was off by 78 K (16%; +58 K) in 18 lowest reported temperatures of growth, against 47 K for guessing, and by 267 K (50%; +255 K) in 8 of decomposition, or 126 K (24%; +37 K) with graphite, against 86 K. Temperatures outside 50 to 650 °C count as those ends, and without graphite 9 of the 15 precursors didn't decompose below 650 °C. Most of the processes that grew the metal burn the ligands of Ru, Rh or Ir, and none confirms the model's growth from a chloride, or of a silicide or an aluminide.", "Against the tabulated enthalpies of 26 whole reactions of 12 precursors (halides, carbonyls and RuO₄), for each molecule of precursor, the mean absolute error was 1.57 eV (47% of the mean size) in rev-vdW-DF2, 1.59 (47%) in r²SCAN+rVV10, 1.94 (57%) in optB88-vdW and 1.76 (52%) in RPBE. Every one was too far uphill in every method, so the methods' spread doesn't show this error. VASP repeated three of them in all but RPBE, and was a further 0.05 to 0.36 eV uphill (2% to 13% of the error). In rev-vdW-DF2, 93 differences between them of over 0.3 eV (5.1 on average) were 15% off, and 95% had the right sign. So rev-vdW-DF2 missed our pass mark (0.5 eV and 15%). For 3 that burn two precursors' ligands, the mean absolute error was 5.53 eV (8.9% of the mean size) in rev-vdW-DF2, 4.46 (7.1%) in r²SCAN+rVV10, 5.67 (9.1%) in optB88-vdW and 4.88 (7.8%) in RPBE. So rev-vdW-DF2 missed our pass mark (the same).", "Against 15 barriers of small molecules on Ru, Rh, Ir and NiAl, derived from measurements (three are those of functionals that match molecular beams, one of them RPBE), the mean absolute error was 0.41 eV (46% of the mean size) in rev-vdW-DF2, 0.50 (55%) in r²SCAN+rVV10, 0.35 (39%) in optB88-vdW and 0.16 (18%) in RPBE. On average rev-vdW-DF2 put the 7 from the gas 0.56 eV (77%) too low, the 5 splittings on the surface 0.29 eV (31%) too low and the 3 recombinations 0.28 eV (22%) too high. In rev-vdW-DF2, 29 differences between them of over 0.2 eV (0.87 on average) were 58% off, and 86% had the right sign. So rev-vdW-DF2 missed our pass mark (0.2 eV and 25%, with differences under 50% off and 85% right in sign). RPBE met it. Trends between faces are barely tested. No measured case had a halogen, a precursor or a large ligand, or was on Mo or a silicide.", "Against 9 binding energies of H, O and small molecules on Ru, Rh and Ir, derived from measurements, the mean absolute error was 0.33 eV (29% of the mean size) in rev-vdW-DF2, 0.49 (43%) in r²SCAN+rVV10, 0.33 (29%) in optB88-vdW and 0.29 (25%) in RPBE. In rev-vdW-DF2, all of them were too strong. RPBE's error is mostly that of NH₃ and two alkanes, which it binds too weakly or not at all. In rev-vdW-DF2, 7 differences between them of over 0.2 eV (0.61 on average) were 25% off, and 100% had the right sign. So rev-vdW-DF2 missed our pass mark (0.2 eV and 25%, with differences under 50% off and 85% right in sign). Trends between faces are barely tested. No measured case had a halogen, a precursor or a large ligand, or was on Mo or a compound."], "this_network": {"fragments": 57, "steps": {"with a saddle": 81, "with no saddle on their lowest proposed path": 1, "with an estimated top": 1, "dropped, since a fragment of theirs falls apart by itself": 1, "left out for want of a value": 1}, "layers": 11, "left_out": ["RhF6* + H* → RhF5* + HF*"]}, "how_steps_are_given": "Each functional's list is the reaction energy and the barrier (electronic, in eV), and log10 of the rate constant per second at 200, 300 and 400 °C. All are for the bare face, and count from reactants that lie apart, so crowding changes them. A rate is the constant times each reactant's coverage, and a landing's is for one site at its dose's pressure. The bonds and the prefactor are rev-vdW-DF2's, and the prefactor goes with the electronic barrier at 300 °C. The lists of fastest steps rank only scissions, chosen transfers and desorption, and not additions or most other reverse steps, which may be faster.", "cycle": {"simulation": "rev-vdW-DF2's at 400 °C", "outcome": "no growth of Rh, with solid RhF3 favoured", "route": "A closed route for one unit of film, which doesn't run at any useful rate. It's pieced together from the commonest steps in any of that simulation's cycles, with a preference for taking up a co-reactant and for ordinary by-products.", "net": {"reaction": "RhF6(g) + 3 CH3CH(CH3)OH(g) → Rh(s) + 3 CH3C(CH3)O(g) + 6 HF(g)", "electronic energy, and free energy at 200, 300 and 400 °C with each gas at 1 bar, in eV": {"rev-vdW-DF2": [-5.09, -9.12, -9.88, -10.65], "r²SCAN+rVV10": [-4.73, -8.76, -9.52, -10.29], "optB88-vdW": [-4.87, -8.89, -9.66, -10.42], "RPBE": [-5.59, -9.61, -10.38, -11.14]}, "agreement": "The functionals agree on the sign at 300 °C, where they differ by up to 0.86 eV, or 9% of its mean size.", "by_other_methods": {"about": "Enthalpy at 298 K, partly from measurement. The gases and the solid's free atoms are in each method, in Gaussians, with rev-vdW-DF2's vibrations. The atoms condense by their elements' measured enthalpies of sublimation (CRC Handbook, 2000), and a compound forms from its elements in rev-vdW-DF2. It has no spin–orbit coupling, whose lowering of a heavy atom would put deposition further downhill. No rate or simulation uses it. Against the tabulated enthalpies of 12 reductions of gaseous halides and oxides by H₂, the mean absolute error was 0.46 eV (20% of the mean size) in ωB97M-V, 0.55 (23%) in ωB97M(2) and 0.35 (15%) in CCSD(T). So ωB97M-V missed our pass mark (0.5 eV and 15%). On the 26 reactions by which the slabs' methods were checked, the mean absolute error was 0.72 eV (21% of the mean size) in ωB97M-V, 0.85 (25%) in ωB97M(2) and 0.32 (9.4%) in CCSD(T). On the 3 that burn ligands, the mean absolute error was 1.68 eV (2.7% of the mean size) in ωB97M-V, 1.68 (2.7%) in ωB97M(2) and 0.32 (2.1%) in CCSD(T) (on the 1 that gave a value). No scored case had Rh or Ir.", "enthalpy_at_25_°C_eV": {"CCSD(T)": -8.87, "ωB97M-V": -8.7, "ωB97M(2)": -7.92}}}, "doses": [{"dose": "RhF6", "sum": "RhF6(g) → Rh(s) + 6 F*", "steps": [{"step": "RhF6(g) → RhF6*", "rev-vdW-DF2": [-4.08, 0.0, 3.7, 3.7, 3.7], "r²SCAN+rVV10": [-4.72, 0.0, 3.7, 3.7, 3.7], "optB88-vdW": [-4.31, 0.0, 3.7, 3.7, 3.7], "RPBE": [-3.06, 0.0, 3.7, 3.7, 3.7]}, {"step": "RhF6* → RhF5* + F*", "rev-vdW-DF2": [-1.2, 0.32, 9.7, 10.2, 10.6], "r²SCAN+rVV10": [-1.62, 0.07, 12.3, 12.4, 12.4], "optB88-vdW": [-1.16, 0.3, 9.9, 10.4, 10.8], "RPBE": [-0.67, 0.77, 4.9, 6.2, 7.2], "bonds_at_the_saddle": "Rh–F 2.43 Å", "log10_prefactor": 13.0}, {"step": "RhF5* → RhF4* + F*", "rev-vdW-DF2": [-0.68, 0.43, 9.1, 9.8, 10.4], "r²SCAN+rVV10": [-0.82, 0.48, 8.5, 9.4, 10.0], "optB88-vdW": [-0.74, 0.42, 9.2, 10.0, 10.5], "RPBE": [-0.53, 0.44, 9.0, 9.8, 10.4], "bonds_at_the_saddle": "Rh–F 2.49 Å", "log10_prefactor": 13.7}, {"step": "RhF4* → RhF3* + F*", "rev-vdW-DF2": [0.14, 0.63, 6.8, 7.9, 8.7], "r²SCAN+rVV10": [0.33, 0.85, 4.5, 6.0, 7.1], "optB88-vdW": [0.23, 0.69, 6.1, 7.4, 8.3], "RPBE": [0.0, 0.45, 8.6, 9.5, 10.1], "bonds_at_the_saddle": "Rh–F 2.50 Å", "log10_prefactor": 13.5}, {"step": "RhF3* → RhF2* + F*", "rev-vdW-DF2": [-0.05, 0.5, 7.3, 8.3, 8.9], "r²SCAN+rVV10": [-0.18, 0.47, 7.7, 8.5, 9.1], "optB88-vdW": [-0.08, 0.46, 7.8, 8.6, 9.2], "RPBE": [0.1, 0.57, 6.6, 7.6, 8.4], "bonds_at_the_saddle": "Rh–F 1.99 Å", "log10_prefactor": 12.6}, {"step": "RhF2* → RhF* + F*", "note": "Its lowest proposed path had no saddle. Any further barrier is the height of a pose on that path over the lowest one.", "rev-vdW-DF2": [0.21, 0.4, 9.6, 10.4, 10.9], "r²SCAN+rVV10": [0.34, 0.61, 7.4, 8.5, 9.3], "optB88-vdW": [0.28, 0.46, 9.0, 9.9, 10.4], "RPBE": [0.1, 0.21, 11.7, 12.0, 12.3], "log10_prefactor": 13.9}, {"step": "RhF* → Rh* + F*", "rev-vdW-DF2": [0.64, 0.75, 4.7, 6.1, 7.0], "r²SCAN+rVV10": [0.53, 0.7, 5.2, 6.5, 7.4], "optB88-vdW": [0.6, 0.69, 5.3, 6.6, 7.5], "RPBE": [0.81, 0.83, 3.8, 5.3, 6.4], "bonds_at_the_saddle": "Rh–F 3.62 Å", "log10_prefactor": 12.7}, {"step": "Rh* → Rh(s)", "reaction_energy_eV": {"rev-vdW-DF2": -1.55, "r²SCAN+rVV10": -1.62, "optB88-vdW": -1.47, "RPBE": -1.36}}]}, {"dose": "CH3CH(CH3)OH", "sum": "3 CH3CH(CH3)OH(g) + 6 F* → 3 CH3C(CH3)O(g) + 6 HF(g)", "steps": [{"step": "CH3CH(CH3)OH(g) → CH3CH(CH3)OH*", "times": "3", "rev-vdW-DF2": [-0.83, 0.0, 5.0, 5.0, 4.9], "r²SCAN+rVV10": [-1.03, 0.0, 5.0, 5.0, 4.9], "optB88-vdW": [-0.9, 0.0, 5.0, 5.0, 4.9], "RPBE": [0.06, 0.06, 0.3, 0.6, 0.8]}, {"step": "CH3CH(CH3)OH* → CH3CH(CH3)O* + H*", "times": "3", "rev-vdW-DF2": [-0.29, 0.79, 6.6, 7.7, 8.5], "r²SCAN+rVV10": [-0.42, 0.83, 6.2, 7.4, 8.2], "optB88-vdW": [-0.26, 0.84, 6.2, 7.3, 8.1], "RPBE": [0.01, 0.97, 4.8, 6.2, 7.2], "bonds_at_the_saddle": "O–H 1.54 Å", "log10_prefactor": 14.7}, {"step": "CH3CH(CH3)O* → CH3C(CH3)O* + H*", "times": "3", "rev-vdW-DF2": [-0.1, 0.6, 7.9, 8.8, 9.4], "r²SCAN+rVV10": [-0.17, 0.58, 8.1, 8.9, 9.5], "optB88-vdW": [-0.01, 0.69, 7.0, 8.0, 8.7], "RPBE": [0.15, 0.77, 6.2, 7.3, 8.2], "bonds_at_the_saddle": "C–H 1.54 Å", "log10_prefactor": 14.1}, {"step": "CH3C(CH3)O* → CH3C(CH3)O(g)", "times": "3", "rev-vdW-DF2": [0.91, 0.91, 9.1, 10.7, 11.8], "r²SCAN+rVV10": [1.21, 1.21, 5.9, 8.1, 9.6], "optB88-vdW": [0.93, 0.93, 8.9, 10.6, 11.7], "RPBE": [-0.37, 0.0, 13.0, 13.1, 13.1], "log10_prefactor": 18.7}, {"step": "F* + H* → HF*", "times": "6", "rev-vdW-DF2": [0.21, 0.78, 6.0, 7.4, 8.3], "r²SCAN+rVV10": [0.47, 0.97, 3.9, 5.6, 6.9], "optB88-vdW": [0.2, 0.79, 5.9, 7.3, 8.3], "RPBE": [-0.13, 0.68, 7.0, 8.2, 9.0], "bonds_at_the_saddle": "F–H 1.39 Å", "log10_prefactor": 14.2}, {"step": "HF* → HF(g)", "times": "6", "rev-vdW-DF2": [0.19, 0.19, 11.6, 11.8, 12.0], "r²SCAN+rVV10": [0.25, 0.25, 11.0, 11.3, 11.5], "optB88-vdW": [0.21, 0.21, 11.4, 11.6, 11.8], "RPBE": [0.05, 0.05, 13.0, 13.0, 13.0], "log10_prefactor": 13.5}]}]}, "competing_reactions": {"fastest_steps_of_each_reactant_and_ligand": {"RhF6*": [{"step": "RhF6* → RhF5* + F*", "values": "as above"}, {"step": "RhF6* → RhF6(g)", "rev-vdW-DF2": [4.08, 4.08, -26.9, -19.5, -14.4], "r²SCAN+rVV10": [4.72, 4.72, -33.8, -25.2, -19.2], "optB88-vdW": [4.31, 4.31, -29.3, -21.5, -16.0], "RPBE": [3.06, 3.06, -16.1, -10.6, -6.7], "log10_prefactor": 16.3}], "CH3CH(CH3)OH*": [{"step": "CH3CH(CH3)OH* → CH3CH(CH3)OH(g)", "rev-vdW-DF2": [0.83, 0.83, 8.3, 9.7, 10.6], "r²SCAN+rVV10": [1.03, 1.03, 6.1, 7.9, 9.1], "optB88-vdW": [0.9, 0.9, 7.6, 9.1, 10.1], "RPBE": [-0.06, 0.0, 13.0, 13.1, 13.1], "log10_prefactor": 17.0}, {"step": "CH3CH(CH3)OH* → CH3CH(CH3)O* + H*", "values": "as above"}, {"step": "CH3CH(CH3)OH* → CH3CH(CH2)OH* + H*", "rev-vdW-DF2": [0.0, 0.68, 6.4, 7.4, 8.1], "r²SCAN+rVV10": [-0.11, 0.63, 6.9, 7.8, 8.5], "optB88-vdW": [0.08, 0.78, 5.2, 6.4, 7.3], "RPBE": [0.27, 0.92, 3.8, 5.2, 6.3], "bonds_at_the_saddle": "C–H 1.49 Å", "log10_prefactor": 13.3}]}, "the_precursor_alone": {"about": "One dose and purge of the precursor on the clean face at 400 °C, in rev-vdW-DF2's simulation.", "gases_given_off_less_taken_up_per_nm2": {"RhF6(g)": -11, "RhF5(g)": 5.4, "RhF4(g)": 4.5, "F2(g)": 2.7, "F(g)": 0.16}, "left_on_each_nm2": {"F*": 14}, "doubt": "For its gases to leave at 400 °C, the model's crowding has to weaken their binding: RhF5's by at least 2.1 eV, RhF4's by at least 1.4 eV and F2's by at least 3.0 eV. On a real face they may stay, or react in another way.", "one_of_its_routes": "RhF6(g) → RhF5(g) + F*", "steps": [{"step": "RhF6(g) → RhF6*", "values": "as above"}, {"step": "RhF6* → RhF5* + F*", "values": "as above"}, {"step": "RhF5* → RhF5(g)", "rev-vdW-DF2": [4.71, 4.71, -31.2, -22.6, -16.6], "r²SCAN+rVV10": [5.53, 5.53, -40.0, -29.8, -22.8], "optB88-vdW": [4.84, 4.84, -32.6, -23.8, -17.6], "RPBE": [3.22, 3.22, -15.3, -9.5, -5.4], "log10_prefactor": 18.8}]}, "by_thermodynamics": {"about": "Each reactant's most favourable overall reaction by itself or with the film, whatever its rate, among the calculated solids and this network's gases, by rev-vdW-DF2's free energy at 300 °C.", "RhF6": {"reaction": "Rh(s) + RhF6(g) → 2 RhF3(s)", "electronic energy, and free energy at 200, 300 and 400 °C with each gas at 1 bar, in eV": {"rev-vdW-DF2": [-3.86, -2.72, -2.49, -2.27], "r²SCAN+rVV10": [-5.12, -3.97, -3.75, -3.53], "optB88-vdW": [-4.48, -3.33, -3.11, -2.88], "RPBE": [-2.43, -1.28, -1.06, -0.84]}, "agreement": "The functionals agree on the sign at 300 °C, where they differ by up to 2.69 eV, or 103% of its mean size."}, "CH3CH(CH3)OH": {"reaction": "CH3CH(CH3)OH(g) → 1/2 C(s) + 1/2 CO2(g) + 2 CH4(g)", "electronic energy, and free energy at 200, 300 and 400 °C with each gas at 1 bar, in eV": {"rev-vdW-DF2": [-0.65, -1.7, -1.89, -2.07], "r²SCAN+rVV10": [-0.63, -1.68, -1.87, -2.05], "optB88-vdW": [-0.7, -1.75, -1.94, -2.12], "RPBE": [-0.94, -1.99, -2.18, -2.36]}, "agreement": "The functionals agree on the sign at 300 °C, where they differ by up to 0.31 eV, or 16% of its mean size."}}, "decomposition_in_the_gas": {"method": "Single points in Gaussian bases in our DFT code, on PBE0-D3(BJ) structures, for the single steps that a search with the learned potential OrbMol-v2 found likeliest. Saddles have transition-state theory's rates, and bonds that break without one a ceiling, from rejoining at every collision. The rates are for 10 Pa of the vapour in 100 Pa of N2, and are forward ones alone, so less is lost where the products rejoin. Surfaces, chains and routes of several steps aren't counted, and can be far faster. Against 5 measured rates of silanes' and aluminium alkyls' eliminations at high pressure, the rates were off by a mean factor of 18.1 in ωB97M-V, 19.8 in PBE0-D3(BJ) and 86.0 in r²SCAN-D4. As free-energy barriers, in ωB97M-V, 8 differences between them of over 0.2 eV (0.68 on average) were 29% off, and 100% had the right sign. So ωB97M-V missed our pass mark (tenfold, with differences under 50% off and 85% right in sign). No transition metal's rate was checked, nor the slowing at low pressure. These rates aren't in the simulation.", "RhF6": {"fastest_at_400_°C": "RhF6 → RhF5 + F", "doubts": ["The total lacks RhF6 → RhF4 + F2, which has no rate but may be faster."], "log10 of a ceiling on the calculated channels' forward rate per second at 200, 300 and 400 °C": {"ωB97M-V": [-1.2, 1.2, 2.8], "PBE0-D3(BJ)": [-3.8, -0.8, 1.2], "r²SCAN-D4": [-11.2, -6.3, -3.1], "ωB97M(2)": [-4.0, -0.9, 1.1], "CCSD(T)": [-1.9, 0.7, 2.3]}}, "CH3CH(CH3)OH": {"fastest_at_400_°C": "CH3CH(CH3)OH → CH3CHCH2 + H2O", "log10 of the calculated channels' forward rate per second at 200, 300 and 400 °C": {"ωB97M-V": [-16.1, -10.9, -7.3], "PBE0-D3(BJ)": [-15.7, -10.5, -6.9], "r²SCAN-D4": [-14.0, -9.2, -5.6], "ωB97M(2)": [-16.6, -11.3, -7.6], "CCSD(T)": [-16.9, -11.6, -7.8]}}}}, "simulated_growth": {"about": "Simulated every 25 °C. Growth is the metal's atoms a nm² in the last cycle, and counts from 0.15. It's unlimited, as in chemical vapour deposition, if it's over 30 or if a dose of the precursor by itself still deposits over a quarter as much after 200 to 1,900 s of it, on the shared steps, which lack any traps or routes that this cycle's add. That deposit may then still be changing, by tenfold or more. What one reactant deposits otherwise is named at about that share, and etching is a net loss of the metal. Such rates assume an endless supply of gas. Self-limited growth needn't be saturated, since the cycle may clear the residues that stop a reactant by itself. A window is where growth is self-limited, the metal's share of the deposit is within 9 at.% of the film's, the precursor doesn't go on depositing with its residues, and no foreign solid is named. One is named only if it's favoured at the end of every dose (in unlimited growth, of the precursor's), among the elements and the incomplete set of compounds, nearly all binary, that were calculated. The face also has to hold over one atom a nm² of each of its foreign elements, even if only in whole ligands, so a solid may be favoured within a window too. Of several, the one that gains most for each of its atoms is named, though another may be more stable. All four functionals put every checked deposition from a halide, a carbonyl or RuO4 too far uphill, by about half of its enthalpy's mean size, so a lack of growth, or etching, may be false even where they agree.", "doubt": "RhF4 or RhF5 leaves as fast as its vapour pressure in the model allows at 100 °C in rev-vdW-DF2; 150 °C in r²SCAN+rVV10; 150 °C in optB88-vdW. That rate is an upper bound, and the pressure can be several powers of ten off, so any etching, onset or end of growth there is unsure. Up to 400 °C the film is etched as RhF4 in only some functionals (325 to 375 °C in RPBE), so that may be their error. Up to 400 °C the film is etched as RhF5 in only some functionals (400 °C in RPBE), so that may be their error. Near or below the simulated amounts of F*, DFT's layers rebuild the face or react, so their saturation is unsure, and a real face may go on reacting.", "rev-vdW-DF2": {"outcomes": {"50 to 475 °C": "no growth of Rh, with solid RhF3 favoured", "500 to 650 °C": "etching, with solid C favoured"}, "°C": [100, 150, 200, 250, 300, 350, 400], "Rh in a cycle": [0, 0, 0, 0, 0, 0, 0], "Rh from the precursor alone": [0, 0, 0, 0, 0, 0, 0], "at_400_°C_where_the_cycles_give_no_growth": {"left_on_each_nm2": {"F*": 14}}}, "r²SCAN+rVV10": {"outcomes": {"50 to 450 °C": "no growth of Rh, with solid RhF3 favoured", "475 to 650 °C": "etching, with solid C favoured"}, "°C": [100, 150, 200, 250, 300, 350, 400], "Rh in a cycle": [0, 0, 0, 0, 0, 0, 0], "Rh from the precursor alone": [0, 0, 0, 0, 0, 0, 0], "still_changing_in_the_last_cycle": "500 to 525 °C", "at_400_°C_where_the_cycles_give_no_growth": {"left_on_each_nm2": {"F*": 14}}}, "optB88-vdW": {"outcomes": {"50 to 450 °C": "no growth of Rh, with solid RhF3 favoured", "475 °C": "etching, with solid RhF3 favoured", "500 to 650 °C": "etching, with solid C favoured"}, "°C": [100, 150, 200, 250, 300, 350, 400], "Rh in a cycle": [0, 0, 0, 0, 0, 0, 0], "Rh from the precursor alone": [0, 0, 0, 0, 0, 0, 0], "still_changing_in_the_last_cycle": "525 °C", "at_400_°C_where_the_cycles_give_no_growth": {"left_on_each_nm2": {"F*": 14}}}, "RPBE": {"outcomes": {"50 to 300 °C": "no growth of Rh, with solid RhF3 favoured", "325 to 650 °C": "etching"}, "°C": [100, 150, 200, 250, 300, 350, 400], "Rh in a cycle": [0, 0, 0, 0, 0, -1.8, -2.0], "Rh from the precursor alone": [0, 0, 0, 0, 0, -1.6, -1.9], "at_300_°C_where_the_cycles_give_no_growth": {"left_on_each_nm2": {"F*": 12}}}, "rev-vdW-DF2, if every adsorbate crowds every other": {"50 to 475 °C": "no growth of Rh, with solid RhF3 favoured", "500 to 650 °C": "etching, with solid C favoured"}, "rev-vdW-DF2, if a metal atom can join or leave the film with one halogen, as at a kink": {"50 to 350 °C": "no growth of Rh, with solid RhF3 favoured", "375 to 650 °C": "etching, with solid C favoured"}}, "one_simulated_cycle": {"about": "Cycle 3 of rev-vdW-DF2's simulation at 400 °C, on each nm². Only the largest amounts are given.", "doses": [{"dose": "RhF6", "gases_given_off_less_taken_up": {"RhF6(g)": -5.7, "RhF5(g)": 5.4, "F2(g)": 2.7, "RhF4(g)": 0.24, "F(g)": 0.16}, "left_after_its_purge": {"F*": 14}}, {"dose": "CH3CH(CH3)OH", "gases_given_off_less_taken_up": {"F2(g)": 0.11, "F(g)": 0.062}, "left_after_its_purge": {"F*": 14}}]}, "simulated_window_up_to_400_°C": {"rev-vdW-DF2": "none", "r²SCAN+rVV10": "none", "optB88-vdW": "none", "RPBE": "none", "agreement": "No functional has one.", "rev-vdW-DF2, if every adsorbate crowds every other": "none", "rev-vdW-DF2, if the steps whose tops weren't found have no barrier": "none", "rev-vdW-DF2, if a metal atom can join or leave the film with one halogen, as at a kink": "none"}}